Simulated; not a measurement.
{"formula": "In2Si2O7", "space_group": "C2/m", "property": "point defect", "of": {"defect": "interstitial O"}, "method": {"name": "HSE06 supercell at one k-point, with the atoms held where r²SCAN left them after a search in PBEsol, and corrected for its size, with a higher spin's energy counted from its closed shell's by a second code", "program": "VASP 6.6.1, with our DFT code for the band gap and the permittivities, our DFT code for the energy of a higher spin against its closed shell, and pydefect 0.10.1 for the correction", "known_error": "This sort of defect wasn't checked systematically, but donors' levels deeper than 0.1 eV were 0.3 eV from measured ones on average, and anion vacancies' 0.5 eV. None of those checks against measurement had a state whose energy was counted from its closed shell's by a second code, as one is here."}, "notes": ["Charges from +2 to −2 were calculated, in a supercell of 88 atoms whose images lie 10.3 Å apart. There, at one mean-value k-point, away from Γ, VASP relaxed 16 defect structures with PBEsol, and then, with r²SCAN, the best at each charge that the defect held. A relaxation stops, often at its first step in the second functional, once it is predicted to gain under 4 meV more in the first or 8 meV in the second, and that gain is counted. One that runs out of steps may have up to 50 meV left. The size correction (after Kumagai and Oba) uses a static permittivity of 7.6 to 10.3 by axis.", "The remaining notes are on the crystal's structure and ground state.", "The gap in r²SCAN is typically 20 to 30% too narrow, by our tests."], "caution": "Some of these results are doubtful; see the notes after them.", "structure": {"cell": {"a": 6.65, "b": 8.634, "c": 4.711, "beta": 102.82}, "sites": [["In", "4g", 0, 0.3078, 0], ["Si", "4i", 0.2201, 0, 0.4101], ["O", "2c", 0, 0, 0.5], ["O", "4i", 0.3897, 0, 0.7171], ["O", "8j", 0.2348, 0.1557, 0.2186]], "relaxed_in": "r²SCAN", "starting_structure": "a measured one from the Crystallography Open Database"}, "values": {"host_band_gap_eV": 4.71, "stable_charges": [2, 1, 0, -2], "transition_levels": [{"charges": "+2/+1", "above_valence_band_eV": 1.37, "below_conduction_band_eV": 3.34}, {"charges": "+1/0", "above_valence_band_eV": 1.63, "below_conduction_band_eV": 3.08}, {"charges": "0/-2", "above_valence_band_eV": 2.87, "below_conduction_band_eV": 1.84}]}, "ground_state": {"method": "r²SCAN", "program": "our DFT code", "energy_above_hull_meV_per_atom": 0, "magnetic_order": "none"}, "notes_on_the_results": {"notes": ["VASP then ran HSE06 on five of the defect's structures and on the perfect cell, with the atoms held. Those are the states that were stable in r²SCAN or might become so, and the hybrid hasn't tested any other charge. The valence-band top is the perfect cell's highest level, moved by r²SCAN's step from its k-point to the true top, and the gap of 4.7 eV is HSE06's by our DFT code.", "As the Fermi level rises through the gap, the defect's charge goes from +2 to +1, then 0, then −2. (+2/+1) lies 1.37 eV above the valence-band top and 3.34 eV below the conduction-band bottom. (+1/0) lies 1.63 eV above the valence-band top and 3.08 eV below the conduction-band bottom. (0/−2) lies 2.87 eV above the valence-band top and 1.84 eV below the conduction-band bottom. It takes more than one electron at once (negative U), and there the charge −1 lies 0.33 eV higher.", "At a charge of −2, it has 2 Si at 1.75 Å, and one O atom has moved 1.1 Å away from it. At a charge of 0, it has 1 O at 1.50 Å. At a charge of +1, with one unpaired electron and 95% of the atoms' spin on two O, it has 1 O at 1.34 Å. At a charge of +2, with two unpaired electrons and 94% of the atoms' spin on two O, it has 1 O at 1.23 Å, and 2 Si atoms have moved 1.0 Å away from it.", "Where a closed shell's last filled and first empty orbitals lay close in energy and were at least partly localised, our DFT code relaxed it in r²SCAN both without spin and as a triplet. For the charge of +2, where they lay 0.70 eV apart, the triplet was then relaxed in VASP too, and there it lies 0.85 eV lower than the closed shell, and so takes its place. Our DFT code then ran HSE06 on both spins, each held at its own structure in r²SCAN. The higher spin's energy is VASP's for the closed shell plus our DFT code's difference, and its atoms' spins are our DFT code's, by Hirshfeld's partition. In HSE06 the triplet at +2 is 1.29 eV lower than the closed shell, and takes its place. No state with opposed spins and no net moment was sought.", "At a charge of +1, HSE06 leaves a force of 1.8 eV/Å, net of any in the perfect cell, on an atom, so that state might gain up to some tenths of an eV by relaxing.", "Each charge's spin was chosen in PBEsol, unless a triplet was run as above, and at a k-point that splits degenerate levels, so a higher one may be the true one. Only its likeliest places were calculated, so a lower one may have been missed. Only the nearest neighbours are listed, so longer bonds may be left out.", "HSE06 often makes so wide a gap too narrow, by a few tenths of an eV or, in the widest, by over 2 eV, so levels may lie further from one edge or both than is given, and one just inside the true gap may be missed."]}, "run_times": {"this_property": ["Our DFT code, r²SCAN single point (11 atoms, 80 k-points): 7 s on 4 vCPUs (AMD EPYC).", "Our DFT code, HSE06 single point with band energies (11 atoms, 48 k-points, bands at 3 k-points): 27 s on 16 vCPUs (AMD EPYC).", "Our DFT code, r²SCAN single point with band energies (11 atoms, 144 k-points, bands at 4 k-points): 11 s on 4 vCPUs (AMD EPYC).", "Our DFT code, r²SCAN DFPT Γ-point phonons, permittivity and Born charges with their ground state (11 atoms, 80 k-points, further k-points of its own for the field's response): 21 s on 16 vCPUs (AMD EPYC).", "pydefect, finite-size charge corrections, 22 runs: 2 to 4 s each on 4 vCPUs, summing to 50 s.", "Our DFT code, r²SCAN relaxation of a supercell's atoms, to compare its spins, 2 runs (89 atoms, 1 k-point): 84 s (3 steps) and 9.3 min (spin-polarised, 10 steps) on 4 vCPUs (Intel Xeon).", "Our DFT code, HSE06 single point of a supercell, to compare its spins, 2 runs (89 atoms, 1 k-point): 4.5 min and 9.6 min (spin-polarised) on 4 vCPUs (Intel Xeon).", "Its runs, timed or not, include those on the perfect crystal, and the semilocal search for the defect's structures."]}}